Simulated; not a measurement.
{"formula": "BeAl2S4", "space_group": "I-42m", "property": "refractive index and optical absorption", "method": {"name": "r²SCAN by independent particles, moved to HSE06's gap, without excitons, local fields, phonons or spin–orbit coupling", "program": "dft", "known_error": "In our tests on 54 crystals with direct gaps over 1.2 eV, it missed the refractive index measured below the gap by 3% on average, while Abbe numbers were about a quarter too high, and absorption near the edge was often only half the measured."}, "notes": ["The onsets share the error of HSE06's gap. In our tests on 150 semiconductors to which it gave 1 to 4 eV, HSE06 missed the measured gap by 0.3 eV on average, and was up to about 1 eV too narrow in ionic ones.", "The remaining notes are on the crystal's structure and ground state.", "The gap in r²SCAN is typically 20 to 30% too narrow, by our tests."], "caution": "The crystal's structure or ground state is in some doubt; see the notes after the results.", "structure": {"cell": {"a": 5.167, "c": 10.083}, "sites": [["Be", "2a", 0, 0, 0], ["Al", "4d", 0, 0.5, 0.25], ["S", "8i", 0.2407, 0.2407, 0.1173]], "relaxed_in": "r²SCAN", "starting_structure": "a calculated one, made by putting other elements into a structure from the Materials Project or the Crystallography Open Database and relaxing it with the learned potential PET-OMat"}, "values": {"refractive_index_at_long_wavelengths": 2.17, "electronic_permittivity": 4.73, "refractive_index_at_589_nm": 2.24, "refractive_index_at_589_nm_by_polarisation": {"across c": 2.23, "along c": 2.25}, "birefringence_at_long_wavelengths": 0.02, "birefringence_at_589_nm": 0.023, "abbe_number": 27, "onset_of_direct_absorption_at_1_per_μm_eV": 4.68, "onset_above_band_gap_eV": 0.68, "onset_of_direct_absorption_at_10_per_μm_eV": 5.38, "direct_absorption_at_589_nm_per_μm": 0, "efficiency_of_an_ideal_solar_cell_0.5_μm_thick_by_direct_absorption_percent": 0.0}, "ground_state": {"method": "r²SCAN", "program": "dft", "energy_above_hull_meV_per_atom": 0, "magnetic_order": "none"}, "notes_on_the_results": {"notes": ["Every transition is moved up by 0.56 eV, which makes the least direct gap 4.00 eV, as in HSE06. That is also its band gap.", "The transition across r²SCAN's least direct gap, at Γ, is weak: its Kane energy 2|p|²/m is 0.05 eV, as a mean over polarisations (0.08 across c and 0.00 along c). That is summed over the 2 transitions within about 0.03 eV of the lowest. The first transition at that point whose mean Kane energy is 1 eV or more lies 0.68 eV higher.", "Direct absorption that is under 1 per μm, but can still matter in a thick piece, begins at the least direct gap of 4.00 eV.", "The polarisations' onsets lie close together: their spread, from where one reaches 1 per μm to where all do, is 0.07 eV.", "Up to 11 eV, the mean ε₂, smoothed by 0.1 eV, has a peak of 13 at 7.4 eV.", "The remaining notes are on the crystal's structure and ground state.", "Only estimates put some other structures of this formula higher, so one may still be lower. They rest partly on a stored DFT result in the DFT code's r²SCAN+rVV10, shifted by a fit to the scale of the DFT code's r²SCAN, and partly on a structure that a learned potential relaxed, and DFT didn't."]}, "run_times": {"this_property": ["HSE06 single point with band energies (7 atoms, 75 k-points, bands at 4 k-points): 11 s on 16 vCPUs (Intel Xeon).", "r²SCAN single point with independent-particle optics (7 atoms, 128 k-points, 43 bands, k·p interpolation between the k-points): 13 s on 4 vCPUs (AMD EPYC).", "r²SCAN single point with independent-particle optics (7 atoms, 128 k-points, 1 k-point for the optics, 14 empty bands): 4 s on 4 vCPUs (AMD EPYC).", "Together these used 4.1 vCPU-minutes."]}}